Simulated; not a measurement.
{"formula": "SrCa2RhO6", "space_group": "P2_1/c", "property": "band gap", "method": {"name": "HSE06, without phonons or spin–orbit coupling", "program": "dft", "known_error": "In our one test on a magnet of a 4d or 5d metal HSE06's gap was about 2 eV wider than the measured one, and in 44 magnetic insulators of 3d metals it missed by 0.7 eV on average."}, "notes": ["Whether the gap is direct is judged in the zone of the magnetic cell, which is twice as large as the crystal's primitive cell and folds its bands.", "The remaining notes are on the crystal's structure and ground state.", "r²SCAN can choose the wrong magnetic order, or give one to a crystal that really has none."], "caution": "The crystal's structure or ground state is in some doubt; see the notes after the results.", "values": {"band_gap_eV": 1.53, "gap_type": "indirect, but nearly direct", "least_direct_gap_eV": 1.55}, "structure": {"cell": {"a": 5.547, "b": 6.015, "c": 9.762, "beta": 123.75}, "sites": [["Sr", "2a", 0, 0, 0], ["Ca", "4e", 0.2172, 0.0513, 0.7293], ["Rh", "2d", 0.5, 0, 0.5], ["O", "4e", 0.1741, 0.1616, 0.4634], ["O", "4e", 0.2505, 0.7394, 0.4045], ["O", "4e", 0.4099, 0.0889, 0.285]], "relaxed_in": "r²SCAN", "starting_structure": "a calculated one from the Alexandria database"}, "ground_state": {"method": "r²SCAN", "program": "dft", "energy_above_hull_meV_per_atom": 89, "band_gap_eV": 0.71, "magnetic_order": "antiferromagnetic"}, "notes_on_the_results": {"notes": ["The remaining notes are on the crystal's structure and ground state.", "The ground state leaves out spin–orbit coupling, which is strong on Rh, and can change or remove the moments, and with them the order and any gap."]}, "run_times": {"this_property": ["HSE06 single point with band energies (40 atoms, 18 k-points, bands at 7 k-points, spin-polarised): 79 s on 32 vCPUs (AMD EPYC)."]}}